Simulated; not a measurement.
{"formula": "Y4Ga3Si", "space_group": "Pmm2", "property": "electric field gradients and quadrupole couplings", "method": {"name": "r²SCAN", "program": "dft", "known_error": "In our tests on 74 crystals, none a known magnet or with a U, 83 quadrupole couplings lay typically 10% from the measured ones, but small ones can be far off, and in four salts with nearly degenerate d orbitals Fe's Mössbauer splittings were mostly 1.6 to 3 times too large."}, "notes": ["The gradients are for atoms at rest. Vzz is the tensor's principal value of largest size. A coupling is the size of eQVzz/h, for the isotope's tabulated quadrupole moment Q (Stone, IAEA, INDC(NDS)-0833, 2021). A site's number counts its element's sites in the structure's order.", "The gradients are those of the magnetic state, whose order, uneven filling of the orbitals or slight distortion can give a site a gradient or an asymmetry that the structure's symmetry forbids. Where it makes a site's atoms differ, the largest is given. An NQR line leaves out the hyperfine field of that order, which would split it."], "caution": "Some of these results are doubtful; see the notes after them.", "structure": {"cell": {"a": 4.006, "b": 4.317, "c": 10.792}, "sites": [["Y", "1a", 0, 0, 0], ["Y", "1b", 0, 0.5, 0.5004], ["Y", "1c", 0.5, 0, 0.2781], ["Y", "1d", 0.5, 0.5, 0.782], ["Ga", "1a", 0, 0, 0.7156], ["Ga", "1b", 0, 0.5, 0.2125], ["Ga", "1c", 0.5, 0, 0.5656], ["Si", "1d", 0.5, 0.5, 0.0667]], "relaxed_in": "r²SCAN", "starting_structure": "a calculated one from the Alexandria database"}, "values": {"sites": {"Y1": {"Vzz_1e21_V_per_m2": -2.06, "asymmetry": 0.72}, "Y2": {"Vzz_1e21_V_per_m2": -2.21, "asymmetry": 0.37}, "Y3": {"Vzz_1e21_V_per_m2": 2.47, "asymmetry": 0.46}, "Y4": {"Vzz_1e21_V_per_m2": -2.19, "asymmetry": 0.31}, "Ga1": {"Vzz_1e21_V_per_m2": 3.05, "asymmetry": 0.97, "Vzz_axis": "along a", "isotope": "69Ga", "quadrupole_coupling_size_MHz": 12.6, "highest_NQR_line_MHz": 7.21}, "Ga2": {"Vzz_1e21_V_per_m2": -5.19, "asymmetry": 0.8, "Vzz_axis": "along b", "isotope": "69Ga", "quadrupole_coupling_size_MHz": 21.5, "highest_NQR_line_MHz": 11.8}, "Ga3": {"Vzz_1e21_V_per_m2": -3.21, "asymmetry": 0.9, "Vzz_axis": "along b", "isotope": "69Ga", "quadrupole_coupling_size_MHz": 13.3, "highest_NQR_line_MHz": 7.48}, "Si": {"Vzz_1e21_V_per_m2": -1.94, "asymmetry": 0.76}}}, "ground_state": {"method": "r²SCAN", "program": "dft", "energy_above_hull_meV_per_atom": 2, "magnetic_order": "ferromagnetic", "kind_of_order_is_decided_in_this_method": false}, "notes_on_the_results": {"notes": ["By Löwdin's projections, Ga1's p orbital along the axis of Vzz holds 0.75 electrons, and the two across it 0.92 each on average; Ga2's p orbital along the axis of Vzz holds 0.98 electrons, and the two across it 0.79 each on average; Ga3's p orbital along the axis of Vzz holds 0.95 electrons, and the two across it 0.82 each on average. These counts move charge from anions to cations, so they compare only between sites with like neighbours, and to about 0.03 electron. In our tests an imbalance of under 0.2 electron followed the gradient poorly.", "At Y1, Y2, Y3, Y4 and Si, a coarser mesh of k-points may change the gradient by up to a quarter, or by 0.04 × 10²¹ V/m² where it is small.", "Where the asymmetry is near 1, Vzz's sign and axis say little.", "The remaining notes are on the crystal's structure and ground state.", "The magnetic order is undecided, since the lowest states are too close to rank with confidence. DFT often gives a metal weak moments that the real one lacks, so this one's may not be real."]}, "run_times": {"this_property": ["r²SCAN single point with electric field gradients, 2 runs (8 atoms, spin-polarised): 81 s (1,040 k-points) and 2.1 min (2,100 k-points) on 16 vCPUs (AMD EPYC).", "r²SCAN single point (8 atoms, 486 k-points, spin-polarised): 49 s on 16 vCPUs (AMD EPYC).", "Together these used 69 vCPU-minutes."]}}